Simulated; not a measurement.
{"formula": "Sr3Au2Al4", "space_group": "C2/m", "property": "orbital make-up of the electronic states", "method": {"name": "r²SCAN, with Löwdin's projections of the states", "program": "our DFT code", "known_error": "In our tests on 61 crystals, our DFT code and VASP agreed within 0.05 eV on a centre and 1 point on a share nine times in ten, but another choice of orbitals often changes a share by 10 to 60% of itself, and typically moves a centre by 0.1 eV, or by 0.3 for an early metal's d and 0.7 for a metal's p."}, "notes": ["Our DFT code projects the states on free atoms' orbitals, made orthogonal by Löwdin's method, and our own script averages over energy, so counts and shares are approximate.", "A shell's centre is the mean energy of the middle 80% of its filled states, over all its element's atoms, and its marks are the means around their 10% and 90% points. Its count includes its share of the bonds, so a formally empty shell has one too.", "Energies are from the Fermi level, and states are counted down to −12 eV, or −17 for Al 3p. A shell may have gaps between its marks, so its centre is a mean and needn't be a level. Weight in a distant band can pull a mark far out, and the centre too.", "Densities of states are of both spins, and are converged to about 5%, except beside narrow peaks and in dips. Those at the Fermi level are averaged over about 0.1 eV, so beside a steep edge they take in its tail.", "The rest of the states lies in shells that aren't named, such as most elements' outer s, or in no orbital, as between the atoms. Most metals' empty p shells aren't projected on, so their neighbours' counts and shares take in part of that weight.", "The empty d shell of Sr is projected on for the shares, and not for the counts.", "The d shell of Sr is wide enough to take in part of the neighbours' states, so its weight at the Fermi level can be too high.", "These states are calculated without spin–orbit coupling, which would split Au 5d."], "values": {"filled_shells": {"Au 5d": {"electrons_per_atom": 9.6, "centre_eV": -5.27, "lower_mark_eV": -6.1, "upper_mark_eV": -4.5}, "Al 3p": {"electrons_per_atom": 2.7, "centre_eV": -2.13, "lower_mark_eV": -5.9, "upper_mark_eV": -0.3}}, "states_at_the_fermi_level_per_eV_per_atom": 0.48, "mean_states_per_eV_per_atom_in_ranges_from_the_fermi_level": {"−1.5 to 0 eV": 0.55, "−0.3 to 0 eV": 0.52, "0 to 0.3 eV": 0.46, "0 to 1.5 eV": 0.47}, "shares_at_the_fermi_level_percent": {"Al 3p": 48, "Sr 4d": 34, "Au 5d": 4, "the rest": 13}, "states_at_the_fermi_level_per_eV_per_atom_of_its_element": {"Sr 4d": 0.5, "Au 5d": 0.082, "Al 3p": 0.53}}, "structure": {"cell": {"a": 11.857, "b": 4.43, "c": 9.442, "beta": 108.5}, "sites": [["Sr", "2a", 0, 0, 0], ["Sr", "4i", 0.4008, 0, 0.3093], ["Au", "4i", 0.3222, 0, 0.695], ["Al", "4i", 0.1565, 0, 0.4315], ["Al", "4i", 0.2706, 0, 0.9366]], "relaxed_in": "r²SCAN", "starting_structure": "a calculated one from the Alexandria database"}, "ground_state": {"method": "r²SCAN", "program": "our DFT code", "energy_above_hull_meV_per_atom": 39, "magnetic_order": "none"}, "notes_on_the_results": {"notes": ["Within 1.5 eV of the Fermi level the density of states, per eV and atom and averaged over about 0.1 eV, is highest (0.74) at −0.70 eV. Within 1.5 eV of the Fermi level it is lowest (0.40) at +0.40 eV."]}, "run_times": {"this_property": ["Our DFT code, r²SCAN single point with density of states, 2 runs (9 atoms, 324 k-points, 2,048-point k-mesh for the density of states): 35 to 38 s each on 16 vCPUs (AMD EPYC).", "Of these, the runs added for the analysis of the shells (methods run: r²SCAN) used 10 vCPU-minutes.", "Of these, the runs added for the analysis of the Fermi level (methods run: r²SCAN) used 9.3 vCPU-minutes.", "A calculation may also rest on runs that weren't added for it."]}}